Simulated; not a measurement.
{"formula": "La3IrGa3Ge2", "space_group": "P-62m", "property": "plasma frequency and Fermi velocity", "method": {"name": "r²SCAN", "program": "The DFT code and BoltzTraP2 26.3.1", "known_error": "In our tests on 28 metals, its plasma frequencies missed the measured ones by 13% in the median and were mostly too high, most of all in the magnets Fe and FeSn, at 1.7 and 2.6 times the measured."}, "notes": ["BoltzTraP2 interpolated the bands from 96 irreducible k-points. The sums over the Fermi surface are at 300 K, without spin–orbit coupling. The plasma frequency is Drude's, unscreened. All electrons are taken to have one mean free path λ, which isn't calculated. Correlations that make electrons heavier are left out."], "values": {"plasma_frequency_eV": 2.57, "rms_fermi_velocity_1e5_m_per_s": 4.48, "resistivity_times_mean_free_path_1e-16_ohm_m2": 35.2, "lowest_plasma_frequency_eV": 2.28, "highest_plasma_frequency_eV": 3.06, "resistivity_times_mean_free_path_along_best_axis_1e-16_ohm_m2": 22.7, "resistivity_times_mean_free_path_along_worst_axis_1e-16_ohm_m2": 48.7}, "structure": {"cell": {"a": 7.323, "c": 4.351}, "sites": [["La", "3f", 0.4069, 0, 0], ["Ir", "1a", 0, 0, 0], ["Ga", "3g", 0.7812, 0, 0.5], ["Ge", "2d", "1/3", "2/3", 0.5]], "relaxed_in": "r²SCAN", "starting_structure": "a calculated one from the Alexandria database"}, "ground_state": {"method": "r²SCAN", "program": "dft", "energy_above_hull_meV_per_atom": 43, "magnetic_order": "none"}, "notes_on_the_results": {"notes": ["The plasma frequency is 2.28 eV in the ab plane and 3.06 along c, with a root mean square of 2.57. On their own k-mesh, these sums have 0.28 states per eV and atom at the Fermi level.", "The resistivity times λ is 48.7 × 10⁻¹⁶ Ω m² in the ab plane and 22.7 along c, with a harmonic mean of 35.2."]}, "run_times": {"this_property": ["r²SCAN single point with band energies, 2 runs (9 atoms, 243 k-points): 25 s (bands at 48 k-points) and 39 s (bands at 96 k-points) on 4 vCPUs (AMD EPYC).", "r²SCAN single point with band energies (9 atoms, 243 k-points, bands at 320 k-points): 27 s on 16 vCPUs (AMD EPYC).", "BoltzTraP2, band interpolation and Boltzmann transport, 2 runs (9 atoms, 5 bands): 3 s (48 irreducible k-points) and 3 s (96 irreducible k-points) on 4 vCPUs (AMD EPYC).", "Together these used 12 vCPU-minutes."]}}